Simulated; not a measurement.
{"formula": "BaRh(PO4)2", "space_group": "C2/m", "property": "Bader charges", "method": {"name": "r²SCAN, with Bader's analysis of the density", "program": "our DFT code", "known_error": "In our tests on over 100 crystals, our DFT code's and VASP's mean charges of an element differed by 0.01 e in the median, and by about 0.3 e at most, in perchlorates, where our DFT code's match a calculation with all the electrons."}, "notes": ["Sites are numbered by element in the order of the structure's list, and are given only where an element's atoms differ by 0.05 e or more.", "A Bader charge is not an oxidation state: in a salt it's usually smaller, and in an alloy it also counts how the atoms share the space.", "Our own script averages the atoms' charges, and gives any maximum of the density on a bond between two like atoms of a non-metal or metalloid to those atoms.", "Electrons between the atoms, as in an electride, count as an atom's unless the density has a maximum there.", "The remaining notes are on the crystal's structure and ground state.", "Without a U, r²SCAN can turn an insulating oxide or halide with moments into a metal.", "r²SCAN can give a metal moments that are too large, or that the real one lacks, and can choose the wrong order."], "caution": "The crystal's structure or ground state is in some doubt; see the notes after the results.", "values": {"mean_charges_e": {"Ba": 1.72, "Rh": 1.79, "P": 3.86, "O": -1.4}, "charges_of_unlike_sites_e": {"O1": -1.33, "O2": -1.55, "O3": -1.37}, "mean_basin_volumes_Å3": {"Ba": 24.9, "Rh": 10.6, "P": 2.9, "O": 14.9}}, "structure": {"cell": {"a": 8.052, "b": 5.207, "c": 7.771, "beta": 95.46}, "sites": [["Ba", "2a", 0, 0, 0], ["Rh", "2c", 0, 0, 0.5], ["P", "4i", 0.3729, 0, 0.699], ["O", "4i", 0.2424, 0, 0.5419], ["O", "4i", 0.3135, 0, 0.8779], ["O", "8j", 0.0149, 0.258, 0.3136]], "relaxed_in": "r²SCAN", "starting_structure": "a calculated one from the Alexandria database"}, "ground_state": {"method": "r²SCAN", "program": "our DFT code", "energy_above_hull_meV_per_atom": 18, "magnetic_order": "ferromagnetic", "kind_of_order_is_decided_in_this_method": false}, "notes_on_the_results": {"notes": ["The remaining notes are on the crystal's structure and ground state.", "The magnetic order is undecided, since the lowest states are too close to rank with confidence.", "The ground state's Fermi level lies about 0.5 eV below a gap of about 1.5 eV, with 1 hole between them for every 12 atoms.", "The ground state leaves out spin–orbit coupling, which is strong on Rh, and can change or remove the moments, and with them the order and any gap."]}, "run_times": {"this_property": ["Our DFT code, r²SCAN single point with Bader charges (12 atoms, 576 k-points, spin-polarised): 51 s on 16 vCPUs (AMD EPYC)."]}}